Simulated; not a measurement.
{"formula": "K4MnBr6", "space_group": "R-3c", "property": "electric field gradients and quadrupole couplings", "method": {"name": "r²SCAN+U+rVV10 (U = 1.7 eV on Mn)", "program": "dft", "known_error": "In our tests on 74 crystals, none a known magnet or with a U, 83 quadrupole couplings lay typically 10% from the measured ones, but small ones can be far off, and in four salts with nearly degenerate d orbitals Fe's Mössbauer splittings were mostly 1.6 to 3 times too large."}, "notes": ["The gradients are for atoms at rest. Vzz is the tensor's principal value of largest size. A coupling is the size of eQVzz/h, for the isotope's tabulated quadrupole moment Q (Stone, IAEA, INDC(NDS)-0833, 2021). A site's number counts its element's sites in the structure's order.", "The gradients are those of the magnetic state, whose order, uneven filling of the orbitals or slight distortion can give a site a gradient or an asymmetry that the structure's symmetry forbids. Where it makes a site's atoms differ, the largest is given. An NQR line leaves out the hyperfine field of that order, which would split it.", "The remaining notes are on the crystal's structure and ground state.", "In our tests on five chlorides and bromides, the gap in r²SCAN with a U was up to 1.5 eV too narrow.", "r²SCAN+U+rVV10 can choose the wrong magnetic order, or give one to a crystal that really has none."], "caution": "The crystal's structure or ground state is in some doubt; see the notes after the results.", "structure": {"cell": {"a": 12.509, "c": 15.452}, "sites": [["K", "6a", 0, 0, 0.25], ["K", "18e", 0.3793, 0, 0.25], ["Mn", "6b", 0, 0, 0], ["Br", "36f", 0.0327, 0.1916, 0.3985]], "relaxed_in": "r²SCAN+U+rVV10 (U = 1.7 eV on Mn)", "starting_structure": "a calculated one from the Materials Project"}, "values": {"sites": {"K1": {"Vzz_1e21_V_per_m2": -1.83, "asymmetry": 0.0, "isotope": "39K", "quadrupole_coupling_size_MHz": 2.67, "highest_NQR_line_MHz": 1.33}, "K2": {"Vzz_1e21_V_per_m2": -0.99, "asymmetry": 0.03, "isotope": "39K", "quadrupole_coupling_size_MHz": 1.45, "highest_NQR_line_MHz": 0.724}, "Mn": {"Vzz_1e21_V_per_m2": -0.041, "asymmetry": 0.0, "isotope": "55Mn", "quadrupole_coupling_size_MHz": 0.325, "highest_NQR_line_MHz": 0.098}, "Br": {"Vzz_1e21_V_per_m2": 10.5, "asymmetry": 0.26, "Vzz_axis": "towards a neighbouring Mn", "isotope": "79Br", "quadrupole_coupling_size_MHz": 78.5, "highest_NQR_line_MHz": 39.7}}}, "ground_state": {"method": "r²SCAN+U+rVV10", "program": "dft", "energy_above_hull_meV_per_atom": 0, "magnetic_order": "antiferromagnetic", "kind_of_order_is_decided_in_this_method": false}, "notes_on_the_results": {"notes": ["By Löwdin's projections, Br's p orbital along the axis of Vzz holds 1.86 electrons, and the two across it 1.93 each on average. These counts move charge from anions to cations, so they compare only between sites with like neighbours, and to about 0.03 electron. In our tests an imbalance of under 0.2 electron followed the gradient poorly.", "The remaining notes are on the crystal's structure and ground state.", "The magnetic order is undecided, since the lowest states are too close to rank with confidence. The spins lie 7.7 Å or more apart and hardly couple, so they would be paramagnetic at all but the lowest temperatures.", "The gap depends on the order: in r²SCAN+U+rVV10 and on the same k-points, another state, with a net moment of 5.0 μB per formula unit, has a gap that is 0.19 eV narrower."]}, "run_times": {"this_property": ["r²SCAN+U+rVV10 single point with electric field gradients (22 atoms, 54 k-points, spin-polarised): 45 s on 16 vCPUs (AMD EPYC).", "r²SCAN+U+rVV10 single point (22 atoms, 54 k-points, spin-polarised): 45 s on 16 vCPUs (AMD EPYC).", "Together these used 24 vCPU-minutes."]}}